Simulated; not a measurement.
{"material": "Ibam Ti₆Ge₅(011) on Pm-3m NiAl(110)", "family": "joints between two conductors", "design": {"substrate": "NiAl", "film": "Ti6Ge5", "fit": 1}, "method": "One abrupt interface between two stoichiometric slabs in vacuum, at 0 K, with the film strained to the substrate. Indices are on the axes of each space group's standard setting. Each crystal was relaxed beforehand in r²SCAN+rVV10 in VASP. The learned potential PET-MAD ranked its faces and endings, and with D3 chose the arrangement, and but for magnetic metals and some other magnets set the film's thinning and inner displacements and each slab's far face, which DFT holds as they are. r²SCAN+rVV10 in our DFT code (PAW, 480 eV, dipole correction) relaxed up to 6 Å on each side of the interface, and the same atoms of each slab alone, for up to three pairs of endings. The values are those of the pair with the highest work of separation less the cost of its two cuts, which is the potential's less what the bare slabs gain in DFT.", "check_against_measurements": {"summary": "The works were compared with published values for 30 pairs. The 6 pairs of solid elements, whose values rest on estimated surface energies, were 0.27 J/m² off (root mean square), but the 24 of a metal on a carbide, nitride or boride, mostly measured as liquid drops and then raised by 28% (the median by which the solid metals' calculated surface energies exceed their liquids' measured surface tensions), were 1.3 J/m² too high on average, and their differences hardly beat predicting none (1.15 against 1.26 J/m²). The work functions of 41 faces, nearly all of elements, were 0.31 eV off, and 0.11 eV too low on average. Works between other compounds, and the distance, are unchecked. About a fifth of the library was added after this comparison: most of its magnets, ordered alloys and semimetals, every crystal of over 24 atoms, and those with Pr, Nd or a noble gas.", "properties": {"work of separation": {"bar": "missed, with an error in a change of 1.18 J/m², against a bar of 0.45 and 1.44 for predicting no change", "least_change_taken_as_resolved": "1.45 J/m²"}, "contact potential": {"bar": "missed, with an error in a change of 0.41 eV, against a bar of 0.30 and 0.82 for predicting no change", "least_change_taken_as_resolved": "0.45 eV"}}}, "warnings": ["Nothing tests how far the two crystals would react in time, or whether this interface could be grown. Other faces, endings or oxygen contents can give very different values."], "substrate": {"formula": "NiAl", "space_group": "Pm-3m", "lattice_lengths_A": [2.857, 2.857, 2.857], "face": "(110)", "cells_in_the_ending": 1, "outer_planes_before_relaxing": "NiAl, NiAl at 2.0 Å", "on_the_relaxed_bare_face": "each element's outermost atom lies at a depth of 0.0 Å for Al and 0.2 Å for Ni", "bare_work_function_eV": 4.9}, "film": {"formula": "Ti6Ge5", "space_group": "Ibam", "lattice_lengths_A": [7.916, 16.842, 5.202], "face": "(011)", "cells_in_the_ending": 1, "outer_planes_before_relaxing": "Ti, Ti₂Ge at 0.4 Å, Ti₂Ge at 1.0 Å, Ti at 1.4 Å", "on_the_relaxed_bare_face": "each element's outermost atom lies at a depth of 0.0 Å for Ge and 0.3 Å for Ti", "note": "The lattice lengths are the unstrained crystal's, and the bare levels the strained film's.", "bare_work_function_eV": 3.78}, "fit": "1 cell of Ti₆Ge₅(011) on 6 of NiAl(110), with [100] along [1-10], in 69.3 Å² and 127 atoms; the film is strained by +2.1% and −2.7% in the plane and +0.4% along its normal", "values": {"work_of_separation_J_per_m2": 2.91, "shortest_distance_across_A": 2.3, "contact_potential_eV": -1.11}, "standard_errors": {}, "definitions": {"work_of_separation_J_per_m2": "The energy to part the interface into two relaxed slabs, with the film still strained.", "shortest_distance_across_A": "The shortest distance between an atom of the substrate and one of the film.", "contact_potential_eV": "The film's work function less the substrate's, on the bare faces that join."}, "search": ["the learned potential PET-MAD, with D3's dispersion, relaxed 30 placings of 3 pairs of endings, and has a work of separation of 3.12 J/m² for this one", "NiAl ends, before relaxing and in one cell of its face, in NiAl, NiAl at 2.0 Å", "Ti₆Ge₅ ends, before relaxing and in one cell of its face, in Ti, Ti₂Ge at 0.4 Å, Ti₂Ge at 1.0 Å, Ti at 1.4 Å"], "other_endings": ["in the same DFT with Ti₆Ge₅ ending in Ge, Ti at 0.3 Å, Ti₂Ge at 0.7 Å, Ti₂Ge at 1.4 Å (the cut goes through a plane of Ge₂, and leaves it partly filled, with Ge), which ranks 0.17 J/m² behind: contact potential −0.63 eV and work of separation 2.62 J/m², with a bare work function of 4.27 eV for Ti₆Ge₅ and Ge–Ni nearest across (its joined cell's furthest atom, of Ni, moved 0.82 Å)", "in the same DFT with Ti₆Ge₅ ending in Ge₂, Ti at 0.5 Å, Ti₂Ge at 0.9 Å, Ti₂Ge at 1.6 Å (the cut goes through a plane of Ge₃, and leaves it partly filled, with Ge₂), which ranks 0.33 J/m² behind: contact potential −0.66 eV and work of separation 2.47 J/m², with a bare work function of 4.23 eV for Ti₆Ge₅ and Ge–Ni nearest across (its joined cell's furthest atom, of Ti, moved 0.59 Å)"], "bonding": "shortest distance across 2.30 Å (Ti–Ni, the film's atom first); contacts within 1.17 times their covalent radii and 0.7 Å of both atoms' shortest: Ti–Ni 11.5 per nm² at 2.30–3.24 Å, Ge–Ni 2.9 per nm² at 2.35–2.55 Å, Ti–Al 14.4 per nm² at 2.56–3.14 Å, Ge–Al 1.4 per nm² at 2.68 Å", "structure": {"cell_A": [[0.0, 8.082, 0.0], [-8.572, -4.041, 0.0], [0.0, 0.0, 38.4]], "symbols": "Ni Al Ni Al Ni Al Ni Al Ni Al Ni Al Ni Al Ni Al Ni Al Ni Al Ni Al Ni Al Ni Al Ni Al Ni Al Ni Al Ni Al Ni Al Ni Al Ni Al Ni Al Ni Al Ni Al Ni Al Ni Al Ni Al Ni Al Ni Al Ni Al Ni Al Ni Al Ni Al Ni Al Ni Al Ni Al Ni Al Ge Ge Ge Ti Ge Ti Ti Ti Ti Ge Ti Ge Ge Ge Ti Ge Ti Ti Ti Ti Ge Ti Ge Ge Ge Ti Ge Ti Ti Ti Ti Ge Ti Ge Ge Ge Ti Ge Ti Ti Ti Ti Ge Ti Ge Ge Ge Ti Ge Ti Ti Ti Ti Ge Ti", "substrate_atoms": 72, "positions_from_the_learned_potential_A": [[-5.71, 2.02, 7.61], [-4.29, 0.0, 7.47], [-5.72, -0.0, 9.58], [-4.29, 2.02, 9.53], [-5.71, 2.02, 11.55], [-4.29, -0.0, 11.56], [-5.73, 0.01, 13.6], [-4.28, 2.01, 13.56], [-5.74, 2.03, 15.55], [-4.32, 0.0, 15.6], [-5.74, 0.01, 17.63], [-4.36, 2.01, 17.59], [-5.71, -2.02, 7.61], [-4.29, 4.04, 7.47], [-5.72, 4.04, 9.58], [-4.29, -2.02, 9.53], [-5.71, -2.02, 11.55], [-4.29, 4.04, 11.56], [-5.73, 4.04, 13.55], [-4.3, -2.01, 13.55], [-5.73, -2.02, 15.61], [-4.23, 4.05, 15.46], [-5.65, 4.03, 17.29], [-4.31, 6.04, 17.73], [-2.86, 2.02, 7.61], [-1.43, 0.0, 7.47], [-2.86, -0.0, 9.58], [-1.43, 2.02, 9.53], [-2.86, 2.02, 11.55], [-1.43, -0.0, 11.56], [-2.86, -0.01, 13.58], [-1.43, 2.02, 13.58], [-2.85, 2.02, 15.6], [-1.42, 0.02, 15.61], [-2.93, -0.05, 17.58], [-1.4, 2.03, 17.57], [-2.86, 6.06, 7.61], [-1.43, 4.04, 7.47], [-2.86, 4.04, 9.58], [-1.43, 6.06, 9.53], [-2.86, 6.06, 11.55], [-1.43, 4.04, 11.56], [-2.83, 4.05, 13.53], [-1.42, 6.07, 13.58], [-2.9, 6.08, 15.53], [-1.39, 4.04, 15.59], [-2.88, 4.09, 17.49], [-1.38, 6.07, 17.39], [-8.57, -2.02, 7.61], [-7.14, 4.04, 7.47], [-0.0, -0.0, 9.58], [-7.14, -2.02, 9.53], [-8.57, -2.02, 11.55], [-7.14, 4.04, 11.56], [-0.01, 0.01, 13.56], [-7.14, -2.01, 13.57], [-8.56, -2.02, 15.59], [-7.2, 4.05, 15.56], [-8.49, 4.06, 17.73], [-7.1, -2.0, 17.72], [-8.57, 2.02, 7.61], [-7.14, 0.0, 7.47], [-0.0, 4.04, 9.58], [-7.14, 2.02, 9.53], [-8.57, 2.02, 11.55], [-7.14, -0.0, 11.56], [-8.56, 0.0, 13.58], [-7.14, 2.02, 13.55], [-8.51, 2.03, 15.57], [-7.18, -0.0, 15.67], [-0.04, 4.03, 17.83], [-7.12, 2.0, 17.75], [-8.02, 2.15, 30.93], [-4.33, 3.97, 30.88], [-0.75, 2.53, 30.7], [-1.82, 4.89, 30.3], [-2.82, -0.78, 30.12], [-3.01, 1.92, 30.02], [-7.33, -0.15, 30.19], [-0.53, 0.07, 29.76], [-4.83, -2.06, 29.4], [-5.02, 0.6, 29.39], [-6.15, 2.99, 29.11], [-7.22, -2.47, 28.73], [-3.59, 3.94, 28.47], [-8.49, 1.54, 28.44], [-0.97, 3.08, 27.91], [-2.08, 0.67, 27.72], [-2.21, 6.02, 27.54], [-6.63, -0.1, 27.58], [-8.35, 3.93, 27.08], [-4.14, 1.83, 26.98], [-4.28, -0.88, 26.96], [-5.42, 4.84, 26.56], [-6.48, 2.31, 26.27], [-2.82, 3.93, 26.03], [-7.72, -1.75, 25.89], [-0.2, 4.85, 25.54], [-1.37, 7.21, 25.17], [-1.48, 1.86, 25.13], [-5.85, -0.11, 25.11], [-7.6, 3.94, 24.55], [-3.42, 6.04, 24.53], [-3.53, 0.68, 24.49], [-4.69, 3.04, 24.1], [-5.74, -2.49, 23.73], [-2.02, 3.95, 23.59], [-7.0, 1.54, 23.4], [-8.01, -1.01, 23.08], [-0.58, 0.68, 22.66], [-0.76, 6.07, 22.64], [-5.13, -0.04, 22.6], [-6.87, 3.9, 22.03], [-2.67, 1.84, 22.15], [-2.87, -0.86, 21.97], [-3.89, 4.79, 21.76], [-4.98, 2.29, 21.21], [-1.14, 3.94, 21.15], [-6.19, -1.76, 20.99], [-7.25, 0.78, 20.58], [-8.41, 3.14, 20.05], [-8.54, -2.18, 20.15], [-4.47, -0.04, 19.9], [-5.94, 4.11, 19.57], [-2.25, 5.85, 19.77], [-2.0, 0.48, 19.68], [-2.92, 3.01, 19.64]], "relaxed_positions_A": [[-5.71, 2.02, 7.61], [-4.29, 0.0, 7.47], [-5.72, -0.0, 9.58], [-4.29, 2.02, 9.53], [-5.71, 2.02, 11.55], [-4.29, 0.0, 11.56], [-5.73, -0.0, 13.62], [-4.28, 2.01, 13.58], [-5.75, 2.04, 15.58], [-4.33, 0.0, 15.64], [-5.76, 0.01, 17.7], [-4.38, 1.99, 17.63], [-5.71, -2.02, 7.61], [-4.29, 4.04, 7.47], [-5.72, 4.04, 9.58], [-4.29, -2.02, 9.53], [-5.71, -2.02, 11.55], [-4.29, 4.04, 11.56], [-5.73, 4.04, 13.56], [-4.29, -2.01, 13.56], [-5.72, -2.03, 15.62], [-4.23, 4.04, 15.47], [-5.65, 4.03, 17.31], [-4.3, 6.03, 17.76], [-2.86, 2.02, 7.61], [-1.43, 0.0, 7.47], [-2.86, -0.0, 9.58], [-1.43, 2.02, 9.53], [-2.86, 2.02, 11.55], [-1.43, 0.0, 11.56], [-2.86, -0.01, 13.61], [-1.43, 2.01, 13.59], [-2.87, 2.02, 15.63], [-1.42, 0.01, 15.64], [-2.94, -0.04, 17.63], [-1.4, 2.03, 17.59], [-2.86, 6.06, 7.61], [-1.43, 4.04, 7.47], [-2.86, 4.04, 9.58], [-1.43, 6.06, 9.53], [-2.86, 6.06, 11.55], [-1.43, 4.04, 11.56], [-2.83, 4.04, 13.53], [-1.42, 6.06, 13.59], [-2.91, 6.07, 15.57], [-1.39, 4.04, 15.6], [-2.89, 4.07, 17.51], [-1.39, 6.07, 17.44], [-8.57, -2.02, 7.61], [-7.14, 4.04, 7.47], [-0.0, -0.0, 9.58], [-7.14, -2.02, 9.53], [-8.57, -2.02, 11.55], [-7.14, 4.04, 11.56], [-0.02, -0.0, 13.57], [-7.15, -2.01, 13.58], [-8.55, -2.0, 15.61], [-7.2, 4.06, 15.57], [-8.49, 4.07, 17.72], [-7.1, -2.02, 17.72], [-8.57, 2.02, 7.61], [-7.14, 0.0, 7.47], [-0.0, 4.04, 9.58], [-7.14, 2.02, 9.53], [-8.57, 2.02, 11.55], [-7.14, 0.0, 11.56], [-8.56, -0.0, 13.59], [-7.15, 2.01, 13.56], [-8.5, 2.03, 15.61], [-7.16, -0.0, 15.69], [-0.01, 4.0, 17.83], [-7.14, 2.01, 17.78], [-8.0, 2.14, 31.0], [-4.32, 3.96, 30.96], [-0.73, 2.52, 30.78], [-1.8, 4.88, 30.37], [-2.8, -0.78, 30.19], [-2.99, 1.92, 30.09], [-7.31, -0.16, 30.26], [-0.52, 0.06, 29.84], [-4.82, -2.06, 29.47], [-5.01, 0.6, 29.46], [-6.14, 2.99, 29.18], [-7.21, -2.48, 28.8], [-3.58, 3.94, 28.54], [-8.47, 1.54, 28.51], [-0.96, 3.07, 27.98], [-2.07, 0.66, 27.8], [-2.2, 6.02, 27.62], [-6.62, -0.1, 27.66], [-8.34, 3.92, 27.15], [-4.12, 1.82, 27.05], [-4.26, -0.88, 27.03], [-5.4, 4.84, 26.63], [-6.46, 2.3, 26.35], [-2.81, 3.93, 26.1], [-7.7, -1.76, 25.97], [-0.18, 4.85, 25.62], [-1.36, 7.21, 25.25], [-1.46, 1.85, 25.21], [-5.84, -0.11, 25.18], [-7.59, 3.93, 24.61], [-3.4, 6.03, 24.59], [-3.52, 0.68, 24.55], [-4.67, 3.02, 24.17], [-5.74, -2.5, 23.8], [-2.0, 3.94, 23.66], [-6.99, 1.52, 23.48], [-8.03, -1.05, 23.15], [-0.58, 0.65, 22.72], [-0.75, 6.05, 22.69], [-5.11, -0.04, 22.65], [-6.86, 3.89, 22.07], [-2.65, 1.84, 22.2], [-2.84, -0.86, 22.01], [-3.85, 4.81, 21.82], [-4.97, 2.3, 21.27], [-1.14, 3.93, 21.19], [-6.19, -1.76, 21.06], [-7.27, 0.81, 20.67], [-8.42, 3.13, 20.08], [-8.51, -2.2, 20.18], [-4.46, -0.05, 19.95], [-5.9, 4.11, 19.59], [-2.31, 5.83, 19.82], [-2.0, 0.52, 19.72], [-2.95, 3.03, 19.67]], "largest_force_eV_per_A": 0.02}, "run_times": ["structure search with the learned potential PET-MAD and D3 (127 atoms): 345 s on 16 vCPUs (AMD EPYC).", "r²SCAN+rVV10 relaxation of a slab in our DFT code, 7 runs (55 to 127 atoms): 60 to 289 s each on 16 vCPUs (AMD EPYC, Intel Xeon).", "r²SCAN+rVV10 single point of a slab in our DFT code, 7 runs (55 to 127 atoms): 39 to 454 s each on 16 vCPUs (AMD EPYC, Intel Xeon)."]}